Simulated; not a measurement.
{"formula": "WCr4", "space_group": "I4/m", "property": "magnetic moments under pressure", "method": {"name": "r²SCAN, from cells of slightly less and more volume with the shape and atoms relaxed, at 0 K", "program": "dft", "known_error": "In our tests of r²SCAN on three strongly magnetic metals, the net moment's fall with pressure was within 12% of the measured one in two of them, but three times too small in YFe₂, and in 29 crystals whose d ln m/d ln V was 1 or more, another meta-GGA found no magnetic order in half, and typically differed by a factor of two in the rest."}, "notes": ["r²SCAN can give V, Cr or Mn moments that are too large, or that the real metal lacks, and may then make it far too soft. In one test, on ten metals in which a third or more of the atoms were of those elements and had at least 1 μB, three bulk moduli were 24 to 43% below the measured ones, and the rest within 18%.", "The values leave out spin–orbit coupling.", "The remaining notes are on the crystal's structure and ground state.", "r²SCAN puts the magnetic metals Cr, Fe and Co too low in energy beside many of their compounds, so one that has been made can seem unstable, most of all where that element is among its competing phases.", "The magnetic orders were compared without spin–orbit coupling, which is strong on W, and can change which is lowest.", "r²SCAN can give a metal moments that are too large, or that the real one lacks, and can choose the wrong order."], "structure": {"cell": {"a": 6.668, "c": 3.001}, "sites": [["W", "2a", 0, 0, 0], ["Cr", "8h", 0.1995, 0.4025, 0]], "relaxed_in": "r²SCAN", "starting_structure": "a calculated one from the Alexandria database"}, "values": {"log_moment_slope_with_log_volume": 2.45, "hydrostatic_bulk_modulus_GPa": 140}, "ground_state": {"method": "r²SCAN", "program": "dft", "energy_above_hull_meV_per_atom": 125, "magnetic_order": "antiferromagnetic"}, "notes_on_the_results": {"notes": ["With 2% less and more volume (steps of 0.02 in ln V), and the shape and atoms relaxed, in the same magnetic order, the pressure changes by +2.93 and −2.66 GPa, which is a bulk modulus of 140 GPa. Each 1% of volume changes a by 0.33% and c by 0.34%.", "The integral of the spin density's size, which is 2.06 μB per atom, changes by −4.99% when squeezed and by +4.81% when stretched, so d ln m/d ln V is 2.45."]}, "run_times": {"this_property": ["r²SCAN relaxation in a fixed cell, 5 runs (10 atoms, 640 k-points, spin-polarised): from 9 s (3 steps) to 38 s (4 steps) on 16 vCPUs, summing to 97 s."]}}